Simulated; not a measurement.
{"guest": "B", "face": "NbSi₂(10-12)", "about": "B in place of Si, from the face inwards. That bears on whether it gathers at the face of a growing film of NbSi2, or is buried in it. The face was cut from the crystal with a = 4.81, c = 6.61 Å, with Si outermost.", "method": "Plane-wave PAW DFT in VASP 6.6.1, with its usual datasets at 450 eV. rev-vdW-DF2 made the structures, from the proposals of the learned potential PET-MAD. RPBE, BEEF-vdW and r²SCAN+rVV10 are single points on those, with all lengths scaled to each one's own lattice. The face is an ideal one, in a small cell with no other defect, and energies are electronic unless they say otherwise. The slab is Nb24Si52, 10.2 Å thick with its lowest 24 atoms held, in a cell of 1.02 nm² by 23.9 Å. Its k-mesh is 2×2 shifted for structures and 4×3 shifted for energies, which are extrapolated from a Gaussian smearing of 0.2 eV, and have a dipole correction. The slab's runs have no spin, and each state was tested for a magnet from one start in rev-vdW-DF2. As the clean slab relaxed, an atom moved by 0.39 Å from the ideal cut. Against rev-vdW-DF2's, lengths are +0.5% in RPBE, +0.0% in BEEF-vdW, -0.4% in r²SCAN+rVV10. The guest is counted from BH3 less 3/2 H2, in the gas, and the atom that it replaces from solid Si, which needn't be in equilibrium with this compound.", "search": "One Si atom was replaced in each of 4 of its planes. At each site, PET-MAD relaxed 32 starts up to 1.5 Å off the site, and DFT the lowest one or two that stayed within 2.4 Å of it and left the other atoms on theirs. Any structure in which whole planes of the film had slid was set aside, even if lower, since these values are for the unfaulted film. The guest may be lower between the atoms, on top of the face, or where a neighbour has filled the site, none of which is sought here, and nor is any barrier.", "known_errors": ["Our check against measurements, mostly quoted ones, had only lone atoms in pure metals, with no halogen and only two on a lattice site. It added the interstitials' zero-point energies. For the deepest H's energy against the enthalpy of solution in the bulk, in 14 cases (H), rev-vdW-DF2 was off by a mean 0.11 eV (24% of their mean size), and by 21% in the changes between them, which met our mark. The first figure is 42% in RPBE, 52% in BEEF-vdW and 23% in r²SCAN+rVV10. For the face's state against the deepest, beside the enthalpy of segregation, in 15 cases (C, S, Si and H), rev-vdW-DF2 was off by a mean 0.29 eV (23% of their mean size), and by 56% in the changes between them, which missed our mark. The first figure is 25% in RPBE, 25% in BEEF-vdW and 30% in r²SCAN+rVV10. Those on a lattice site were off by 0.70 eV (50%) and 0.75 eV (79%), against measurements that we had marked beforehand as weak.", "In random samples, the differences between a case's states and tops moved by a mean 0.01 eV (1% of their mean size) and at most 0.10 eV, in 174 cases, with two more k-points each way in rev-vdW-DF2. Lone atoms' formation energies then moved by a mean 0.01 eV (1% of their mean size) and at most 0.14 eV, in 171 cases. The Bader charges' grid wasn't tested.", "Our DFT code, a second code with its own datasets, differed on the energies between states and tops by a mean 0.02 eV (1% of their mean size) and at most 0.14 eV, in 122 cases, and in r²SCAN+rVV10 by a mean 0.02 eV (1% of their mean size) and at most 0.15 eV, in 122 cases. It didn't repeat the formation energies.", "On lattice sites, a larger slab moved those differences in rev-vdW-DF2 by a mean 0.11 eV (13% of their mean size) and at most 0.53 eV, in 18 cases, and the formation energies by a mean 0.09 eV (5% of their mean size) and at most 0.59 eV, in 20 cases.", "Between the atoms, a larger slab moved those differences in rev-vdW-DF2 by a mean 0.08 eV (4% of their mean size) and at most 0.37 eV, in 9 cases, and the formation energies by a mean 0.05 eV (4% of their mean size) and at most 0.20 eV, in 9 cases.", "With three times the starts, on the same potential, 1 of 119 states and 1 of 15 tops were new or over 0.05 eV lower."], "sites": [{"site_under_the_outermost_atoms_Å": 0.0, "the_guest_lies": "beside or over the vacancy, rather than in it", "formation_energy_eV": {"rev-vdW-DF2": 0.17, "RPBE": 0.31, "BEEF-vdW": 0.25, "r²SCAN+rVV10": 0.17, "range": "0.14 eV, 62% of their mean size", "signs": "agree"}, "energy_over_that_at_4.1_Å_eV": {"rev-vdW-DF2": -0.41, "RPBE": -0.54, "BEEF-vdW": -0.55, "r²SCAN+rVV10": -0.57, "range": "0.16 eV, 31% of their mean size", "signs": "agree"}, "in_rev-vdW-DF2": {"move_off_the_site_Å": 0.88, "height_over_the_clean_face's_outermost_atoms_Å": -0.83, "nearest_neighbours_Å": {"Si": [2.07, 2.12, 2.35], "Nb": [2.34, 2.39]}, "bader_charge_e": -1.17, "largest_move_of_a_film_atom_Å": 0.12, "it_and_its_neighbours_Å": "B 0.00 0.00 -0.83; Si -0.21 2.01 -1.31; Si -1.37 -1.24 -1.88; Nb 2.22 0.75 -0.77; Si 1.01 -0.01 -2.95; Nb 1.01 -2.14 -1.19"}}, {"site_under_the_outermost_atoms_Å": 0.4, "the_guest_lies": "beside or over the vacancy, rather than in it", "formation_energy_eV": {"rev-vdW-DF2": -0.17, "RPBE": -0.06, "BEEF-vdW": -0.11, "r²SCAN+rVV10": -0.26, "range": "0.20 eV, 133% of their mean size", "signs": "agree"}, "energy_over_that_at_4.1_Å_eV": {"rev-vdW-DF2": -0.75, "RPBE": -0.91, "BEEF-vdW": -0.9, "r²SCAN+rVV10": -1.0, "range": "0.25 eV, 28% of their mean size", "signs": "agree"}, "in_rev-vdW-DF2": {"move_off_the_site_Å": 1.29, "height_over_the_clean_face's_outermost_atoms_Å": -1.65, "nearest_neighbours_Å": {"Si": [2.0, 2.02, 2.08], "Nb": [2.42, 2.45]}, "bader_charge_e": -1.55, "largest_move_of_a_film_atom_Å": 0.21, "it_and_its_neighbours_Å": "B 0.00 0.00 -1.65; Si 1.45 -1.24 -2.27; Si 0.19 2.00 -1.82; Si -1.16 -0.10 -3.38; Nb -1.08 -2.17 -1.60; Nb -2.26 0.86 -1.24"}}, {"site_under_the_outermost_atoms_Å": 1.9, "the_guest_lies": "in the site", "formation_energy_eV": {"rev-vdW-DF2": 0.32, "RPBE": 0.56, "BEEF-vdW": 0.51, "r²SCAN+rVV10": 0.45, "range": "0.24 eV, 52% of their mean size", "signs": "agree"}, "energy_over_that_at_4.1_Å_eV": {"rev-vdW-DF2": -0.27, "RPBE": -0.29, "BEEF-vdW": -0.28, "r²SCAN+rVV10": -0.29, "range": "0.02 eV, 7% of their mean size", "signs": "agree"}, "in_rev-vdW-DF2": {"move_off_the_site_Å": 0.08, "height_over_the_clean_face's_outermost_atoms_Å": -1.96, "nearest_neighbours_Å": {"Si": [2.21, 2.25, 2.49], "Nb": [2.47, 2.59]}, "bader_charge_e": -0.89, "largest_move_of_a_film_atom_Å": 0.4, "it_and_its_neighbours_Å": "B 0.00 0.00 -1.96; Si 0.00 -1.74 -0.60; Si 1.09 0.86 -0.19; Nb -1.19 1.84 -0.82; Si -1.09 -1.84 -3.23; Nb 1.20 -0.80 -4.11"}}, {"site_under_the_outermost_atoms_Å": 4.1, "the_guest_lies": "in the site", "formation_energy_eV": {"rev-vdW-DF2": 0.59, "RPBE": 0.85, "BEEF-vdW": 0.8, "r²SCAN+rVV10": 0.73, "range": "0.26 eV, 35% of their mean size", "signs": "agree"}, "in_rev-vdW-DF2": {"move_off_the_site_Å": 0.0, "height_over_the_clean_face's_outermost_atoms_Å": -4.13, "nearest_neighbours_Å": {"Si": [2.43, 2.48, 2.54, 2.77, 2.82], "Nb": [2.45, 2.59, 2.7, 2.74, 2.79]}, "bader_charge_e": -0.72, "largest_move_of_a_film_atom_Å": 0.14, "it_and_its_neighbours_Å": "B 0.00 0.00 -4.13; Si 0.01 2.29 -3.31; Nb -0.07 0.20 -1.69; Si 1.09 -1.81 -5.43; Si 2.20 0.98 -4.94; Nb -1.24 -0.84 -6.24; Nb 2.31 -1.12 -3.29; Nb -0.06 2.11 -5.87; Si -0.10 -2.24 -2.49; Nb -2.42 -1.11 -3.32; Si -2.48 1.03 -4.96"}}], "run_times": ["a search with the learned potential PET-MAD, 5 runs (76 atoms): 48 to 94 s each on 16 vCPUs (AMD EPYC, Intel Xeon).", "rev-vdW-DF2 single point on a slab in our DFT code, 5 runs (76 atoms): 62 to 132 s each on 16 vCPUs (Intel Xeon).", "r²SCAN+rVV10 single point on a slab in our DFT code, 5 runs (76 atoms): 148 to 228 s each on 16 vCPUs (Intel Xeon)."]}